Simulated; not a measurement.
{"formula": "Fr2Hg3Te2", "space_group": "C2/m", "property": "electric field gradients and quadrupole couplings", "method": {"name": "r²SCAN+rVV10", "program": "dft", "known_error": "These runs use's own PAW data, which differ from the ground state's."}, "notes": ["The gradients are for atoms at rest. Vzz is the tensor's principal value of largest size. A coupling is the size of eQVzz/h, for the isotope's tabulated quadrupole moment Q (Stone, IAEA, INDC(NDS)-0833, 2021). A site's number counts its element's sites in the structure's order.", "Spin–orbit coupling is left out, which can move the gradients at and beside Hg and Te. In our tests it moved some heavy elements' by next to nothing, and Bi's in Bi₂Se₃ by over half.", "The remaining notes are on the crystal's structure and ground state.", "Nearly all the compounds of Fr from which the hull is built are copies of like elements' compounds, so a missing competing phase is likelier than usual."], "caution": "The crystal's structure or ground state is in some doubt; see the notes after the results.", "values": {"sites": {"Fr": {"Vzz_1e21_V_per_m2": 14.0, "asymmetry": 0.4}, "Hg1": {"Vzz_1e21_V_per_m2": 15.5, "asymmetry": 0.7, "Vzz_axis": "at 67° to its shortest bond (to Hg)", "isotope": "201Hg", "quadrupole_coupling_size_MHz": 145, "highest_NQR_line_MHz": 78.1}, "Hg2": {"Vzz_1e21_V_per_m2": 49.6, "asymmetry": 0.21, "Vzz_axis": "at 89° to its shortest bond (to Hg)", "isotope": "201Hg", "quadrupole_coupling_size_MHz": 464, "highest_NQR_line_MHz": 234}, "Te": {"Vzz_1e21_V_per_m2": 30.6, "asymmetry": 0.8}}}, "structure": {"cell": {"a": 14.577, "b": 4.821, "c": 7.966, "beta": 89.4}, "sites": [["Fr", "4i", 0.3565, 0, 0.7512], ["Hg", "2a", 0, 0, 0], ["Hg", "4i", 0.0686, 0, 0.6165], ["Te", "4i", 0.3489, 0, 0.2524]], "relaxed_in": "r²SCAN+rVV10", "starting_structure": "a guess, made by putting other elements into another crystal's structure, with its cell estimated from like compounds, by learned potentials and a fit to DFT's volumes"}, "ground_state": {"method": "r²SCAN+rVV10", "program": "dft", "energy_above_hull_meV_per_atom": 55, "magnetic_order": "none"}, "notes_on_the_results": {"notes": ["We haven't compared a gradient at Fr, Hg1 and Hg2 with measurement, so the known error doesn't cover it.", "The remaining notes are on the crystal's structure and ground state.", "In r²SCAN+rVV10, a gap as narrow as this crystal's is often half the real one, or less."]}, "run_times": {"this_property": ["r²SCAN+rVV10 single point with electric field gradients (7 atoms, 144 k-points): 16 s on 4 vCPUs (Intel Xeon)."]}}